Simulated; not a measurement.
{"formula": "LuFe2", "space_group": "Fd-3m", "property": "Bader charges", "method": {"name": "r²SCAN, with Bader's analysis of the density", "program": "our DFT code", "known_error": "In our tests on over 100 crystals, our DFT code's and VASP's mean charges of an element differed by 0.01 e in the median, and by about 0.3 e at most, in perchlorates, where our DFT code's match a calculation with all the electrons."}, "notes": ["A Bader charge is not an oxidation state: in a salt it's usually smaller, and in an alloy it also counts how the atoms share the space.", "Our own script averages the atoms' charges, and gives any maximum of the density on a bond between two like atoms of a non-metal or metalloid to those atoms.", "Electrons between the atoms, as in an electride, count as an atom's unless the density has a maximum there.", "The remaining notes are on the crystal's structure and ground state.", "r²SCAN puts the magnetic metals Cr, Fe and Co too low in energy beside many of their compounds, so one that has been made can seem unstable, most of all where that element is among its competing phases.", "r²SCAN can give a metal moments that are too large, or that the real one lacks, and can choose the wrong order."], "values": {"mean_charges_e": {"Lu": 1.35, "Fe": -0.67}, "mean_basin_volumes_Å3": {"Lu": 14.6, "Fe": 16.2}}, "structure": {"origin_choice": 2, "cell": {"a": 7.214}, "sites": [["Lu", "8a", 0.125, 0.125, 0.125], ["Fe", "16d", 0.5, 0.5, 0.5]], "relaxed_in": "r²SCAN", "starting_structure": "a calculated one from the Materials Project"}, "ground_state": {"method": "r²SCAN", "program": "our DFT code", "energy_above_hull_meV_per_atom": 5, "magnetic_order": "ferromagnetic"}, "run_times": {"this_property": ["Our DFT code, r²SCAN single point with Bader charges (6 atoms, 1,024 k-points, spin-polarised): 38 s on 4 vCPUs (AMD EPYC)."]}}